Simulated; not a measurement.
{"formula": "Ca2WO5", "space_group": "C2", "property": "orbital make-up of the electronic states", "method": {"name": "r²SCAN, with Löwdin's projections of the states", "program": "our DFT code", "known_error": "In our tests on 61 crystals, our DFT code and VASP agreed within 0.05 eV on a centre and 1 point on a share nine times in ten, but another choice of orbitals often changes a share by 10 to 60% of itself, and typically moves a centre by 0.1 eV, or by 0.3 for an early metal's d and 0.7 for a metal's p."}, "notes": ["Our DFT code projects the states on free atoms' orbitals, made orthogonal by Löwdin's method, and our own script averages over energy, so counts and shares are approximate.", "A shell's centre is the mean energy of the middle 80% of its filled states, over all its element's atoms, and its marks are the means around their 10% and 90% points. Its count includes its share of the bonds, so a formally empty shell has one too.", "What a shell has below the lowest energy that is counted, as in the 2s bands of N, O and F, is left out, so its count can be short.", "Energies are from the valence-band top, and states are counted down to −12 eV. A shell may have gaps between its marks, so its centre is a mean and needn't be a level. Weight in a distant band can pull a mark far out, and the centre too.", "The shares of the highest filled and the lowest empty state are means over any states that are degenerate with them. Those within 0.3 eV can differ, since a flatter band nearby can outweigh that state.", "The rest of the states lies in shells that aren't named, such as most elements' outer s, or in no orbital, as between the atoms. Most metals' empty p shells aren't projected on, so their neighbours' counts and shares take in part of that weight.", "The empty d shell of Ca is projected on for the shares, and not for the counts.", "The d shell of Ca is wide enough to take in part of the neighbours' states, so its weight in the filled states can be too high.", "These states are calculated without spin–orbit coupling, which would split W 5d.", "The remaining notes are on the crystal's structure and ground state.", "In a wide-gap oxide of Ti, V, Nb, Ta, Mo or W, the gap in r²SCAN is typically 0 to 15% below the measured edge of absorption, by our tests."], "caution": "The crystal's structure or ground state is in some doubt; see the notes after the results.", "structure": {"cell": {"a": 10.57, "b": 4.236, "c": 6.498, "beta": 124.25}, "sites": [["Ca", "4c", 0.1922, 0, 0.7394], ["W", "2a", 0, 0.0603, 0], ["O", "2a", 0, 0.4826, 0], ["O", "4c", 0.0452, 0.9809, 0.3191], ["O", "4c", 0.2107, -0.0008, 0.125]], "relaxed_in": "r²SCAN", "starting_structure": "a calculated one from the Alexandria database"}, "values": {"filled_shells": {"W 5d": {"electrons_per_atom": 3.1, "centre_eV": -4.01, "lower_mark_eV": -4.8, "upper_mark_eV": -3.2}, "O 2p": {"electrons_per_atom": 5.0, "centre_eV": -2.03, "lower_mark_eV": -4.2, "upper_mark_eV": -0.5}}, "shares_within_0.3_eV_of_the_valence_band_top_percent": {"O 2p": 96, "Ca 3d": 2, "the rest": 1}, "shares_within_0.3_eV_of_the_conduction_band_bottom_percent": {"W 5d": 61, "O 2p": 29, "Ca 3d": 5, "the rest": 5}, "shares_of_the_highest_filled_state_percent": {"O 2p": 97, "Ca 3d": 2, "the rest": 1}, "shares_of_the_lowest_empty_state_percent": {"W 5d": 63, "O 2p": 27, "Ca 3d": 6, "the rest": 4}}, "ground_state": {"method": "r²SCAN", "program": "our DFT code", "energy_above_hull_meV_per_atom": 71, "magnetic_order": "none"}, "notes_on_the_results": {"notes": ["The remaining notes are on the crystal's structure and ground state.", "Another structure of this formula, one from the Materials Project in space group P2_1/c, lies 29 meV per atom below the crystal."]}, "run_times": {"this_property": ["Our DFT code, r²SCAN single point with density of states, 2 runs (8 atoms, 7×7×7 k-mesh, 16×16×16 k-mesh for the density of states): 48 s to 1.7 min each on 16 vCPUs.", "Of these, the runs added for the analysis of the shells (methods run: r²SCAN) used 13 vCPU-minutes.", "Of these, the runs added for the analysis of the band edges (methods run: r²SCAN) used 27 vCPU-minutes.", "A calculation may also rest on runs that weren't added for it."]}}